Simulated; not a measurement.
{"formula": "Y3BiO7", "space_group": "P-1", "property": "dielectric response", "method": {"name": "r²SCAN perturbation theory, at 0 K", "program": "dft", "known_error": "In our tests of r²SCAN on salts of Pb or Bi, without spin–orbit coupling, the static permittivity was typically 17% from the measured one and up to 68% (12 crystals), and no electronic permittivity under 10 was compared with a measurement."}, "notes": ["The indices and the reflectance, at normal incidence, hold well below the gap and above the vibrations, and the polarisability is by Clausius and Mossotti's relation. A single permittivity is a mean over directions, and the single index and the reflectance follow from the mean electronic permittivity. The principal indices are listed lowest first, and the birefringence is their spread.", "Tensors have x along a and y in the plane of a and b, and a Born tensor is that of the atom at its site's listed position, with a row for each direction of the field. An element's sites are numbered in the structure's order.", "The listed frequencies are harmonic, at Γ and transverse, with each degenerate set given once. Stability away from Γ wasn't calculated.", "The remaining notes are on the crystal's structure and ground state.", "The gap in r²SCAN is typically 20 to 30% too narrow, by our tests."], "caution": "Some of these results are doubtful; see the notes after them.", "values": {"static_permittivity": 17.5, "electronic_permittivity": 4.46, "ionic_permittivity": 13.1, "refractive_index": 2.11, "principal_refractive_indices": [2.084, 2.105, 2.15], "birefringence": 0.066, "reflectance_below_the_gap": 0.128, "electronic_polarisability_Å3_per_formula_unit": 19.5, "static_permittivity_tensor": [[15.2, 0.3, 0.9], [0.3, 17.0, 1.2], [0.9, 1.2, 20.5]], "electronic_permittivity_tensor": [[4.48, 0.1, -0.02], [0.1, 4.55, 0.03], [-0.02, 0.03, 4.36]], "born_charges_e": [{"site": "Y1", "mean": 3.83, "tensor": [[3.89, 0.36, -0.05], [0.31, 3.92, 0.06], [-0.04, 0.05, 3.68]]}, {"site": "Y2", "mean": 3.87, "tensor": [[3.75, 0.12, -0.11], [-0.23, 3.8, 0.12], [-0.02, 0.09, 4.06]]}, {"site": "Y3", "mean": 3.87, "tensor": [[3.89, -0.45, 0.15], [-0.17, 3.99, -0.1], [0.02, -0.12, 3.73]]}, {"site": "Bi1", "mean": 4.77, "tensor": [[4.74, 0.32, 0.12], [0.46, 4.38, 0.27], [0.77, -0.38, 5.2]]}, {"site": "Bi2", "mean": 4.71, "tensor": [[4.54, 0.17, -0.26], [-0.09, 4.88, -0.01], [-0.81, 0.53, 4.7]]}, {"site": "O1", "mean": -2.3, "tensor": [[-2.12, 0.09, -0.2], [-0.01, -2.53, 0.32], [-0.1, 0.45, -2.26]]}, {"site": "O2", "mean": -2.18, "tensor": [[-1.93, 0.26, 0.14], [0.16, -2.72, -0.15], [0.09, -0.18, -1.88]]}, {"site": "O3", "mean": -2.23, "tensor": [[-1.95, 0.09, -0.04], [0.17, -1.78, -0.35], [-0.05, -0.36, -2.95]]}, {"site": "O4", "mean": -2.17, "tensor": [[-2.62, -0.17, -0.16], [-0.2, -1.83, -0.03], [-0.3, -0.13, -2.07]]}, {"site": "O5", "mean": -2.27, "tensor": [[-2.69, -0.09, 0.24], [-0.07, -1.99, -0.11], [0.37, -0.02, -2.14]]}, {"site": "O6", "mean": -2.54, "tensor": [[-2.28, -0.25, 0.05], [-0.14, -2.76, 0.08], [0.1, 0.01, -2.58]]}, {"site": "O7", "mean": -2.61, "tensor": [[-2.57, -0.21, 0.07], [0, -2.73, 0.03], [-0.06, 0.12, -2.54]]}], "infrared_active_frequencies_cm-1": [79, 103, 111, 125, 132, 139, 153, 162, 179, 189, 221, 229, 242, 253, 272, 284, 300, 306, 315, 341, 350, 353, 378, 384, 430, 446, 486, 517, 545, 568, 604, 618, 631], "permittivity_that_each_adds": [1.56, 0.22, 0.24, 0.09, 0.44, 0.27, 0.28, 0.55, 0.24, 0.5, 0.45, 1.1, 0.57, 0.36, 0.53, 0.26, 1.73, 0.45, 0.59, 0.52, 0.19, 0.06, 0.66, 0.3, 0.15, 0.3, 0.07, 0.08, 0.07, 0.07, 0.07, 0.07, 0.04], "other_optical_frequencies_cm-1": [110, 116, 146, 152, 160, 166, 187, 209, 224, 230, 248, 261, 271, 290, 325, 338, 348, 361, 374, 385, 412, 433, 443, 486, 523, 562, 596, 628, 665, 686], "highest_polar_longitudinal_frequency_cm-1": 665}, "structure": {"cell": {"a": 6.497, "b": 6.488, "c": 7.643, "alpha": 73.1, "beta": 89.69, "gamma": 81.3}, "sites": [["Y", "2i", 0.2651, 0.4768, 0.3869], ["Y", "2i", 0.271, 0.4629, 0.8827], ["Y", "2i", 0.462, 0.9944, 0.2516], ["Bi", "1a", 0, 0, 0], ["Bi", "1b", 0, 0, 0.5], ["O", "2i", 0.0672, 0.6517, 0.6206], ["O", "2i", 0.0741, 0.6708, 0.0366], ["O", "2i", 0.1209, 0.9013, 0.2754], ["O", "2i", 0.2964, 0.0712, 0.5145], ["O", "2i", 0.2996, 0.0759, 0.9517], ["O", "2i", 0.4436, 0.3515, 0.1671], ["O", "2i", 0.4545, 0.3624, 0.6555]], "relaxed_in": "r²SCAN", "starting_structure": "a guess, made by putting other elements into another crystal's structure, and relaxing or resizing it with learned potentials"}, "ground_state": {"method": "r²SCAN", "program": "dft", "energy_above_hull_meV_per_atom": 0, "magnetic_order": "none"}, "notes_on_the_results": {"notes": ["The k-mesh may be coarse for the vibrations. It wasn't refined further, since a small error in their forces would change the static permittivity by under 4%.", "Of the 13.1 that the ions add to the mean permittivity, 1.73 comes from the vibration at 300 cm⁻¹ (kinetic energy 82% O and 14% Y), 1.56 from that at 79 cm⁻¹ (43% Y, 34% Bi and 22% O) and 1.10 from that at 229 cm⁻¹ (55% Y and 36% O). The polar vibrations' mean frequency, weighted by what each adds and taken over inverse squares, is 163 cm⁻¹.", "The lowest optical vibration's kinetic energy is 43% Y, 34% Bi and 22% O, and the highest one's 99% O.", "The structure's symmetry forbids piezoelectricity.", "The remaining notes are on the crystal's structure and ground state.", "Learned potentials relaxed some other structures of this formula and put them higher, and DFT didn't calculate them, so one may still be lower."]}, "run_times": {"this_property": ["r²SCAN DFPT Γ-point phonons, permittivity and Born charges with their ground state (22 atoms, 60 k-points, further k-points of its own for the field's response): 93 s on 16 vCPUs (AMD EPYC)."]}}